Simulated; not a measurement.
{"formula": "Li2MnO2", "space_group": "P-3m1", "property": "phonon spectrum", "method": {"name": "harmonic phonons by finite displacements in r²SCAN+U", "program": "The DFT code for the forces and phonopy 4.13 for the interpolation, with our own scripts for the force constants and sums", "known_error": "In our tests of r²SCAN on magnetic insulators, mostly with a U, the highest optical frequency at Γ, without any longitudinal shift, was typically 1% from the measured one and at worst 35% (17 crystals), and the entropy, which lacks the spins' part, up to 22% too low (4)."}, "notes": ["The force constants are from frozen waves at 10 distinct wavevectors, on a superlattice that is at least 10 Å across.", "In its magnetic state the force constants repeat in a cell 2 times the primitive one, in which modes are counted.", "The LO–TO splitting is from Born charges and ε∞ found by perturbation theory with PBEsol+U, on the crystal as relaxed in PBEsol+U, with a U of 3.9 eV on Mn, so the longitudinal modes and the highest frequency are less sure than the rest.", "The modes are counted in a larger cell than the crystal's primitive one, and each wave holds several of the crystal's own. So Γ, the zone's boundary and a wave that doubles the cell are here the larger cell's, and no frequency counts as the crystal's value at one of those.", "The sums over the modes are given whether or not the crystal survives to each temperature, and leave out anharmonicity, thermal expansion and the spins' part.", "An instability between the calculated wavevectors could be missed, as could a weak one to a uniform strain.", "The Debye temperature is that of a Debye spectrum with the same mean frequency, and can lie far from the usual one, which rests on the sound waves.", "The dispersion's lines are in the reciprocal axes of the conventional cell, and run from Γ up to the wave that doubles the cell in which modes are counted, so each point also has the modes that are folded onto it. A point with * is interpolated, which is least sure for the lowest branches, and can make a real mode imaginary. At ζ = 0 the longitudinal modes have their shift for that direction. The moments make some equivalent directions unlike. Each line is only one of those, and its indices don't say which.", "Wavevectors q are in the reciprocal axes of the conventional cell.", "The remaining notes are on the crystal's structure and ground state.", "A non-collinear magnetic order, of which none was calculated, may be lower.", "In our tests on oxides of divalent Mn or Ni, the gap in r²SCAN with a U was mostly too narrow, by up to 1.8 eV.", "r²SCAN+U can choose the wrong magnetic order, or give one to a crystal that really has none."], "caution": "The crystal's structure or ground state is in some doubt; see the notes after the results.", "structure": {"cell": {"a": 3.169, "c": 5.268}, "sites": [["Li", "2d", "1/3", "2/3", 0.3703], ["Mn", "1a", 0, 0, 0], ["O", "2d", "1/3", "2/3", 0.7519]], "relaxed_in": "r²SCAN+U (U = 1.7 eV on Mn)", "starting_structure": "a measured one from the Crystallography Open Database"}, "values": {"has_imaginary_modes": false, "highest_frequency_cm-1": 680, "dispersion_in_the_larger_cell_cm-1": {"(ζ, 0, 0)": {"ζ = 0": [0, 0, 0, 149, 151, 191, 209, 223, 264, 271, 271, 306, 312, 348, 379, 412, 418, 438, 445, 448, 475, 477, 499, 520, 522, 545, 587, 589, 639, 665], "ζ = 1/4*": [108, 119, 134, 161, 180, 197, 207, 288, 290, 304, 309, 313, 354, 365, 384, 396, 403, 425, 430, 438, 454, 462, 486, 533, 538, 558, 575, 587, 627, 664], "ζ = 1/2": [144, 144, 155, 155, 202, 202, 222, 222, 310, 310, 347, 347, 380, 380, 412, 412, 418, 418, 438, 438, 445, 445, 477, 477, 544, 544, 590, 590, 640, 640]}, "(ζ, ζ, 0)": {"ζ = 0": [0, 0, 0, 149, 151, 194, 209, 223, 262, 271, 271, 306, 312, 348, 379, 412, 418, 438, 445, 448, 475, 478, 499, 520, 522, 545, 587, 589, 639, 664], "ζ = 1/3*": [109, 134, 146, 175, 182, 184, 230, 289, 307, 330, 339, 342, 343, 374, 390, 392, 414, 415, 422, 432, 453, 462, 478, 527, 537, 582, 582, 590, 591, 657], "ζ = 1/2": [144, 144, 155, 155, 202, 202, 222, 222, 310, 310, 347, 347, 380, 380, 412, 412, 418, 418, 438, 438, 445, 445, 477, 477, 544, 544, 590, 590, 640, 640]}, "(0, 0, ζ)": {"ζ = 0": [0, 0, 0, 149, 151, 189, 195, 209, 223, 271, 271, 312, 348, 379, 412, 412, 418, 438, 444, 448, 474, 475, 478, 520, 522, 545, 587, 589, 640, 669], "ζ = 1/4*": [67, 71, 114, 145, 149, 183, 184, 207, 237, 266, 268, 307, 337, 358, 366, 408, 419, 447, 449, 473, 475, 477, 488, 519, 522, 544, 588, 589, 643, 675], "ζ = 1/2": [104, 106, 143, 144, 170, 170, 175, 206, 253, 262, 266, 312, 324, 324, 332, 397, 424, 453, 459, 476, 478, 485, 495, 519, 522, 543, 587, 592, 646, 680]}}, "density_of_states": {"bin_width_cm-1": 40, "percent_of_modes": [0, 1, 2, 11, 7, 3, 3, 10, 7, 8, 11, 11, 5, 7, 6, 5, 4]}, "mean_frequency_cm-1": 376, "mean_frequency_by_element_cm-1": {"Li": 480, "Mn": 179, "O": 370}, "debye_temperature_of_the_mean_frequency_K": 721, "widest_gap_cm-1": 0, "zero_point_energy_meV_per_atom": 69.9, "vibrational_free_energy_meV_per_atom": {"50 K": 70, "100 K": 69, "200 K": 63, "298 K": 49, "600 K": -27, "1000 K": -184}, "vibrational_entropy_J_per_K_mol_atoms": {"50 K": 0.5, "100 K": 2.9, "200 K": 9.7, "298 K": 16.4, "600 K": 31.2, "1000 K": 43.4}, "isochoric_heat_capacity_J_per_K_mol_atoms": {"50 K": 1.6, "100 K": 5.9, "200 K": 14.2, "298 K": 18.8, "600 K": 23.1, "1000 K": 24.2}, "isochoric_specific_heat_at_298_K_J_per_g_K": 0.93, "mean_on_site_force_constant_N_per_m": {"Li": 101, "Mn": 128, "O": 140}, "rms_displacement_along_one_axis_at_298_K_Å": {"Li": 0.096, "Mn": 0.08, "O": 0.078}, "rms_displacement_along_one_axis_at_0_K_Å": {"Li": 0.075, "Mn": 0.045, "O": 0.057}, "rms_displacement_by_axis_at_298_K_Å": {"Li": {"c": 0.093, "perpendicular to c": 0.097}, "Mn": {"c": 0.082, "perpendicular to c": 0.08}, "O": {"c": 0.078, "perpendicular to c": 0.078}}}, "ground_state": {"method": "r²SCAN+U", "program": "dft", "energy_above_hull_meV_per_atom": 6, "magnetic_order": "antiferromagnetic"}, "notes_on_the_results": {"notes": ["At Γ the optical modes are at 149, 151, 189, 195, 209, 223, 271, 271, 306, 312, 348, 379, 412, 418, 438, 444, 448, 474, 475, 478, 499, 520, 522, 545, 587, 589 and 640 cm⁻¹. That is without the field of a longitudinal wave, with which the highest is 669 cm⁻¹.", "On the zone's boundary, where a wave doubles the cell, the lowest mode at each point is 104 cm⁻¹ at q = (0, 0, 1/2), 110 cm⁻¹ at q = (1/4, 0, 0), 124 cm⁻¹ at q = (0, 1/4, 1/2), 131 cm⁻¹ at q = (1/4, 1/4, 0), 138 cm⁻¹ at q = (1/2, 0, 1/2), 144 cm⁻¹ at q = (1/2, 0, 0) and 148 cm⁻¹ at q = (1/4, 1/4, 1/2). The softest has 91% of its kinetic energy on Mn, and moves the atoms mostly perpendicular to c. Mn moves furthest.", "The spectrum has no gap wider than 6 cm⁻¹.", "The forces are those of its calculated antiferromagnetic order at 0 K.", "The remaining notes are on the crystal's structure and ground state.", "In its magnetic order, a distortion shifts atoms by up to 0.02 Å, which is averaged out in the structure that is given."]}, "run_times": {"this_property": ["r²SCAN+U single point, 104 runs (spin-polarised): from 10 s (20 atoms, 128 k-points) to 58 s (40 atoms, 64 k-points) on 16 vCPUs, summing to 53 min.", "PBEsol+U single point (20 atoms, 50 k-points, spin-polarised): 10 s on 4 vCPUs (AMD EPYC).", "PBEsol+U single point (20 atoms, 216 k-points, spin-polarised): 14 s on 16 vCPUs (AMD EPYC).", "PBEsol+U relaxation (20 atoms, 50 k-points, spin-polarised, 5 steps): 8 s on 16 vCPUs (AMD EPYC).", "PBEsol+U single point with band energies, 3 runs (20 atoms, 216 k-points, spin-polarised): from 11 s (bands at 20 k-points) to 16 s (bands at 102 k-points) on 16 vCPUs (AMD EPYC), summing to 38 s.", "PBEsol+U DFPT permittivity and Born charges with their ground state (20 atoms, 50 k-points, further k-points of its own for the field's response, spin-polarised): 29 s on 16 vCPUs (AMD EPYC).", "phonopy, phonon spectrum and thermal properties from given force constants (10 atoms): 4 s on 4 vCPUs (AMD EPYC).", "phonopy, phonon density of states from given force constants (10 atoms): 3 s on 4 vCPUs (AMD EPYC).", "phonopy, phonon dispersion from given force constants (10 atoms): 2 s on 4 vCPUs (AMD EPYC).", "Together these used 15 vCPU-hours."]}}